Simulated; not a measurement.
{"what": "the N 1s XPS line, atom by atom", "series": ["the N 1s line in this stack, by the atom's bonds and depth, with typical atoms of the commonest and the most unlike bondings", "the N 1s line of N in each bonding at an interface, from that of the TiN electrode there, by the stack"], "stack": "amorphous Ta₂O₅ between TiN(001) electrodes with 5.2 more O per nm²", "model": "The clean cell has 282 atoms and an area of 116 Å², with sides of 10.8 and 10.8 Å. It repeats the electrode and the oxide with no vacuum, so it's a shorted capacitor with two interfaces, whose outer planes of metal are 21.3 Å apart. The electrode is 5 atomic planes of rock-salt TiN(001). It has r²SCAN's lattice. The oxide has 6 O atoms beyond its formula for each interface. So thin a glass lies partly in layers along the electrodes. The learned potential PET-MAD melted the oxide and cooled it over 19 ps to its bulk's density, with springs that kept the electrode whole and the layers from mixing. r²SCAN took the lowest of 3 such stacks, tried 28 local disturbances on it (none of the last round lowered it by over 0.06 eV), and relaxed its atoms and period. It is one model, and a real interface has many structures. A barrier comes from a straight line through the oxide's inner potentials, extended towards the metal, though in a glass they can bend. ", "method": "XPS binding energies by ΔSCF in VASP 6.6.1, with plane waves to 420 eV and PAW potentials, in the meta-GGA r²SCAN, the meta-GGA LAK and the GGA PBEsol, each self-consistent. A binding energy is the total energy with one core electron taken from one atom, less the ground state's, with the atoms held. The valence electrons relax about the hole. The hole is spherical and has no spin, and the other core electrons are frozen, so there are no multiplets, spin–orbit splittings, satellites or widths. The structures were relaxed beforehand in our DFT code's r²SCAN. The runs have the one k-point (¼, ¼, 0), 0.2 eV of Gaussian smearing and no spin. The electron goes to the Fermi level, so the cell stays neutral. The hole's periodic images are removed by this study's own model of a Gaussian charge between grounded plates, with the oxide's calculated optical permittivity. The metal's electrons screen the hole, partly on its own atom, whose gain is counted in the bands within about 1 eV of the Fermi level. Holes are made only in the metal and within about 5.5 Å of it, since in so small a cell a further one and its images can pull the oxide's conduction band down to the Fermi level. The PAW files are N, O, Ta_sv_GW and Ti_sv. Where mixing didn't settle, a run went on by direct minimisation, and any error from FEXCP is that first try's.", "known_errors": "Against measurements, this study's HSE06 values (r²SCAN's at metals) were off on average by 0.32 eV (28.4%) in 55 shifts of atoms at interfaces or defects (with the right sign in 50 of the 51 of 0.3 eV or more), 0.33 eV (12.1%) in 16 shifts between layers (with the right sign in 16 of the 16 of 0.3 eV or more) and 0.42 eV (42% of a typical shift of 1 eV) in 38 lines counted from another element's or from a metal's Fermi level. Our marks are 25% with nine right signs in ten for each of the first two groups, and 0.5 eV for the third. By those, the first misses. Without GeO₂'s values, whose miss led us to change Ge's PAW file, the first group was 0.29 eV (26.6%) off, and the first misses. 49 more measured values have no calculated one. A measured peak's assignment to a bonding is itself often inferred, and some were measured on another shell, as Ga's and Ge's 3d. As a test of the frozen core, HSE06's shifts between gas molecules were set against all-electron ΔSCF in PySCF: N 1s was, on average over 5 shifts, 0.07 eV (2%) off. The oxide's binding energies include this model's interface dipole, and are probably too high: against 18 measurements, such stacks' barriers for electrons in our DFT code's HSE06 were 0.8 eV off on average (25%) with oxidised interfaces and 1.3 eV (42%) with stoichiometric ones, mostly too low. In r²SCAN, in two stacks on Ru, a 4 × 4 mesh of k-points lowered the metal's line by 0.12 to 0.13 eV, which can be most of a metal atom's shift, and six of the oxide's by up to 0.06 eV (6% of a shift of 1 eV). In four stacks, twice the area moved eight of the oxide's lines by −0.07 to +0.12 eV. It raised most those whose hole draws part of an electron into the oxide, as happens where the barrier is low. ", "conventions": "A shift is positive where the binding energy is higher, and counts from a layer's mean line in the clean stack: N 1s from that of the electrode. A mean line is that of the layer's regular inner atoms, with their mean initial state and the mean screening of up to three of them. In the oxide they are those 3 to 5.5 Å from the metal, which screens them more than it would a thick film, and so unevenly that this zero is uncertain by a few tenths of an eV. A shift's initial-state part is that of the core's Kohn–Sham level in the ground state, and its final-state part is the rest, which comes from how the hole is screened. Each binding energy is calculated as a difference from the same line in a gas, and put on an absolute scale by the measured N 1s at 405.56 eV in NH₃ (as given in Huang, J. Chem. Theory Comput., 20, 7990, 2024). A shift uses no measured value. Bader charges are our DFT code's, in r²SCAN, without the hole. Atoms keep their numbers in the clean stack. A depth counts from the plane that divides two layers, which an interface's own atoms can lie on either side of.", "mean_lines": [{"line": "N 1s", "layer": "electrode", "inner_atoms": 13, "of_which_a_hole_counts_in_the_mean": 1, "shift_eV": "the zero", "N 1s binding energy from the Fermi level, eV": {"r²SCAN": 397.26, "LAK": 397.21, "PBEsol": 397.47}, "standard_deviation_of_their_initial_state_shifts_in_PBEsol_eV": 0.02}], "atoms_with_a_hole": [{"atom": "N112", "place": "in the electrode's outer plane at interface 1", "bonds_angstrom": {"Ti94": 2.065, "Ti117": 2.097, "Ti116": 2.151, "Ti124": 2.155, "Ti123": 2.17, "Ta168": 2.806}, "bader_charge": -1.7, "N 1s shift, eV": {"r²SCAN": -0.76, "LAK": -0.79, "PBEsol": -0.72}, "parts_of_PBEsol's_shift_eV": {"initial_state": -0.6, "final_state": -0.12}, "N 1s binding energy from the Fermi level, eV": {"r²SCAN": 396.5, "LAK": 396.42, "PBEsol": 396.76}}, {"atom": "N122", "place": "in the electrode's outer plane at interface 1", "bonds_angstrom": {"Ti102": 2.11, "Ti129": 2.13, "Ti116": 2.14, "Ti126": 2.143, "Ti125": 2.157}, "bader_charge": -1.68, "N 1s shift, eV": {"r²SCAN": -0.85, "LAK": -0.86, "PBEsol": -0.81}, "parts_of_PBEsol's_shift_eV": {"initial_state": -0.69, "final_state": -0.12}, "N 1s binding energy from the Fermi level, eV": {"r²SCAN": 396.41, "LAK": 396.35, "PBEsol": 396.66}}, {"atom": "N27", "place": "2.2 Å into the electrode from the electrode's outer plane at interface 2", "bonds_angstrom": {"Ti34": 2.067, "Ti35": 2.102, "Ti29": 2.103, "Ti45": 2.127, "Ti57": 2.154, "Ti5": 2.358}, "bader_charge": -1.79, "N 1s shift, eV": {"r²SCAN": -0.32, "LAK": -0.33, "PBEsol": -0.29}, "parts_of_PBEsol's_shift_eV": {"initial_state": -0.23, "final_state": -0.06}, "N 1s binding energy from the Fermi level, eV": {"r²SCAN": 396.94, "LAK": 396.87, "PBEsol": 397.18}}, {"atom": "N68", "place": "4.3 Å into the electrode from the electrode's outer plane at interface 2", "bonds_angstrom": {"Ti100": 2.093, "Ti48": 2.106, "Ti72": 2.112, "Ti58": 2.116, "Ti71": 2.122, "Ti76": 2.128}, "bader_charge": -1.85, "N 1s shift, eV": {"r²SCAN": 0.0, "LAK": 0.0, "PBEsol": 0.0}, "parts_of_PBEsol's_shift_eV": {"initial_state": 0.0, "final_state": 0.0}, "N 1s binding energy from the Fermi level, eV": {"r²SCAN": 397.26, "LAK": 397.21, "PBEsol": 397.47}}], "agreement_of_the_functionals_on_those_shifts": {"margin": 0.1, "all methods": {"on_each_atom's_sign": {"agree": 3, "disagree": 0, "too_close_to_tell": 1}, "on_each_pair's_order": {"agree": 5, "disagree": 0, "too_close_to_tell": 1}}, "LAK against r²SCAN": {"on_each_atom's_sign": {"agree": 3, "disagree": 0, "too_close_to_tell": 1}, "on_each_pair's_order": {"agree": 5, "disagree": 0, "too_close_to_tell": 1}, "mean_difference": -0.0125, "mean_absolute_difference_as_percent_of_the_mean_size": 2.6, "mean_absolute_difference_in_changes_between_atoms_as_percent_of_their_mean_size": 3.0}, "PBEsol against r²SCAN": {"on_each_atom's_sign": {"agree": 3, "disagree": 0, "too_close_to_tell": 1}, "on_each_pair's_order": {"agree": 5, "disagree": 0, "too_close_to_tell": 1}, "mean_difference": 0.0275, "mean_absolute_difference_as_percent_of_the_mean_size": 5.7, "mean_absolute_difference_in_changes_between_atoms_as_percent_of_their_mean_size": 4.3}}, "PBEsol's initial-state shifts of all the N atoms, with no hole": [{"layer": "electrode", "bonded_to": "five Ti and one Ta", "atoms": 2, "mean_eV": -0.64, "range_eV": [-0.68, -0.6]}, {"layer": "electrode", "bonded_to": "five Ti", "atoms": 24, "mean_eV": -0.75, "range_eV": [-0.88, -0.62]}, {"layer": "electrode", "bonded_to": "six Ti", "atoms": 39, "mean_eV": -0.14, "range_eV": [-0.42, 0.09]}], "median minutes for one hole on 32 CPUs, with each functional starting from the last one's orbitals": {"PBEsol": 14.6, "r²SCAN": 8.3, "LAK": 7.3}, "run_times": ["single points of the ground state in VASP, in PBEsol, then r²SCAN, then LAK (282 atoms): 2,340 s on 32 vCPUs (AMD EPYC).", "single points with a core hole in VASP, in PBEsol, then r²SCAN, then LAK, 4 runs (282 atoms): 1,627 to 1,958 s each on 32 vCPUs (AMD EPYC, Intel Xeon)."]}